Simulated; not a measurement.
{"series": "Grain boundaries in Fe (bcc): symmetric tilt about [-111]", "what_changes": "the tilt angle, which is 0° on (110)", "about": "These values are gathered from the members' own records, and the series may have further members that aren't given here. A pair of members is compared in the methods that have both. The methods disagree on it if two put it in opposite orders, each by more than any stated margin, and it's otherwise too close to tell if one is within that margin. Signs are counted likewise. A percentage is null where the mean size is within the margin. Agreement between methods doesn't show that they're right.", "quantities": [{"quantity": "the boundary's energy, in J/m²", "methods_and_checks": ["DFT at 0 K in the DFT code, on the lowest form that a search with potentials found, but for any that was set aside. The parted faces keep the boundary's repeat, with no larger reconstruction, and may keep part of the boundary. This sort missed its lab check, of clean boundaries in metals. The median of three of our higher-energy boundaries stood for a polycrystal. The energies were measured hot, and ours are at 0 K. Works of separation are unchecked."], "members": [{"member": "17.9°, Σ31 (651)[-111] symmetric tilt boundary", "note": "r²SCAN gives bulk iron a moment of 2.65 μB, where our other three methods give 2.0 to 2.2, so it's the outlier in magnetism, though it's the main method here. The grains are distorted even in their middles (an atom's neighbours lie up to 0.13 Å from their places), so the two boundaries interact. ", "r²SCAN": 1.105, "PBEsol": 1.625, "RPBE": 1.298}, {"member": "21.8°, Σ21 (541)[-111] symmetric tilt boundary", "note": "r²SCAN gives bulk iron a moment of 2.65 μB, where our other three methods give 2.0 to 2.2, so it's the outlier in magnetism, though it's the main method here.", "r²SCAN": 1.222, "PBEsol": 1.739, "RPBE": 1.4}, {"member": "27.8°, Σ13 (431)[-111] symmetric tilt boundary", "note": "r²SCAN gives bulk iron a moment of 2.65 μB, where our other three methods give 2.0 to 2.2, so it's the outlier in magnetism, though it's the main method here.", "r²SCAN": 1.3, "PBEsol": 1.576, "RPBE": 1.41}, {"member": "38.2°, Σ7 (321)[-111] symmetric tilt boundary", "note": "r²SCAN gives bulk iron a moment of 2.65 μB, where our other three methods give 2.0 to 2.2, so it's the outlier in magnetism, though it's the main method here.", "r²SCAN": 1.232, "PBEsol": 1.723, "RPBE": 1.401}, {"member": "46.8°, Σ19 (532)[-111] symmetric tilt boundary", "note": "r²SCAN gives bulk iron a moment of 2.65 μB, where our other three methods give 2.0 to 2.2, so it's the outlier in magnetism, though it's the main method here. The grains are distorted even in their middles (an atom's neighbours lie up to 0.14 Å from their places), so the two boundaries interact. ", "r²SCAN": 1.01, "PBEsol": 1.557, "RPBE": 1.24}, {"member": "60.0°, Σ3 (112)[1-10] symmetric tilt boundary", "note": "r²SCAN gives bulk iron a moment of 2.65 μB, where our other three methods give 2.0 to 2.2, so it's the outlier in magnetism, though it's the main method here.", "r²SCAN": 0.229, "PBEsol": 0.545, "RPBE": 0.386}], "agreement": {"margin": 0.02, "PBEsol against r²SCAN": {"on_each_member's_sign": {"agree": 6, "disagree": 0}, "on_each_pair's_order": {"agree": 10, "disagree": 3, "too_close_to_tell": 2}, "mean_difference": 0.445, "mean_absolute_difference_as_percent_of_the_mean_size": 43.7, "mean_absolute_difference_in_changes_between_members_as_percent_of_their_mean_size": 32.5}, "RPBE against r²SCAN": {"on_each_member's_sign": {"agree": 6, "disagree": 0}, "on_each_pair's_order": {"agree": 12, "disagree": 0, "too_close_to_tell": 3}, "mean_difference": 0.173, "mean_absolute_difference_as_percent_of_the_mean_size": 17.0, "mean_absolute_difference_in_changes_between_members_as_percent_of_their_mean_size": 11.7}}}, {"quantity": "the work of separation, in J/m²", "methods_and_checks": ["DFT at 0 K in the DFT code, on the lowest form that a search with potentials found, but for any that was set aside. The parted faces keep the boundary's repeat, with no larger reconstruction, and may keep part of the boundary. This sort missed its lab check, of clean boundaries in metals. The median of three of our higher-energy boundaries stood for a polycrystal. The energies were measured hot, and ours are at 0 K. Works of separation are unchecked."], "members": [{"member": "17.9°, Σ31 (651)[-111] symmetric tilt boundary", "note": "r²SCAN gives bulk iron a moment of 2.65 μB, where our other three methods give 2.0 to 2.2, so it's the outlier in magnetism, though it's the main method here. The grains are distorted even in their middles (an atom's neighbours lie up to 0.13 Å from their places), so the two boundaries interact. ", "r²SCAN": 4.11, "PBEsol": 4.61, "RPBE": 3.33}, {"member": "21.8°, Σ21 (541)[-111] symmetric tilt boundary", "note": "r²SCAN gives bulk iron a moment of 2.65 μB, where our other three methods give 2.0 to 2.2, so it's the outlier in magnetism, though it's the main method here.", "r²SCAN": 3.99, "PBEsol": 4.51, "RPBE": 3.25}, {"member": "27.8°, Σ13 (431)[-111] symmetric tilt boundary", "note": "r²SCAN gives bulk iron a moment of 2.65 μB, where our other three methods give 2.0 to 2.2, so it's the outlier in magnetism, though it's the main method here.", "r²SCAN": 3.92, "PBEsol": 4.73, "RPBE": 3.28}, {"member": "38.2°, Σ7 (321)[-111] symmetric tilt boundary", "note": "r²SCAN gives bulk iron a moment of 2.65 μB, where our other three methods give 2.0 to 2.2, so it's the outlier in magnetism, though it's the main method here.", "r²SCAN": 3.98, "PBEsol": 4.61, "RPBE": 3.29}, {"member": "46.8°, Σ19 (532)[-111] symmetric tilt boundary", "note": "r²SCAN gives bulk iron a moment of 2.65 μB, where our other three methods give 2.0 to 2.2, so it's the outlier in magnetism, though it's the main method here. The grains are distorted even in their middles (an atom's neighbours lie up to 0.14 Å from their places), so the two boundaries interact. ", "r²SCAN": 4.2, "PBEsol": 4.8, "RPBE": 3.44}, {"member": "60.0°, Σ3 (112)[1-10] symmetric tilt boundary", "note": "r²SCAN gives bulk iron a moment of 2.65 μB, where our other three methods give 2.0 to 2.2, so it's the outlier in magnetism, though it's the main method here.", "r²SCAN": 4.91, "PBEsol": 5.74, "RPBE": 4.27}], "agreement": {"margin": 0.04, "PBEsol against r²SCAN": {"on_each_member's_sign": {"agree": 6, "disagree": 0}, "on_each_pair's_order": {"agree": 10, "disagree": 3, "too_close_to_tell": 2}, "mean_difference": 0.648, "mean_absolute_difference_as_percent_of_the_mean_size": 15.5, "mean_absolute_difference_in_changes_between_members_as_percent_of_their_mean_size": 44.5}, "RPBE against r²SCAN": {"on_each_member's_sign": {"agree": 6, "disagree": 0}, "on_each_pair's_order": {"agree": 11, "disagree": 0, "too_close_to_tell": 4}, "mean_difference": -0.708, "mean_absolute_difference_as_percent_of_the_mean_size": 16.9, "mean_absolute_difference_in_changes_between_members_as_percent_of_their_mean_size": 19.4}}}, {"quantity": "the excess volume, in Å³/Å²", "methods_and_checks": ["DFT at 0 K in the DFT code, on the lowest form that a search with potentials found, but for any that was set aside. The parted faces keep the boundary's repeat, with no larger reconstruction, and may keep part of the boundary. This sort missed its lab check, of clean boundaries in metals. The median of three of our higher-energy boundaries stood for a polycrystal. The energies were measured hot, and ours are at 0 K. Works of separation are unchecked."], "members": [{"member": "17.9°, Σ31 (651)[-111] symmetric tilt boundary", "note": "r²SCAN gives bulk iron a moment of 2.65 μB, where our other three methods give 2.0 to 2.2, so it's the outlier in magnetism, though it's the main method here. The grains are distorted even in their middles (an atom's neighbours lie up to 0.13 Å from their places), so the two boundaries interact. ", "r²SCAN": 0.14}, {"member": "21.8°, Σ21 (541)[-111] symmetric tilt boundary", "note": "r²SCAN gives bulk iron a moment of 2.65 μB, where our other three methods give 2.0 to 2.2, so it's the outlier in magnetism, though it's the main method here.", "r²SCAN": 0.17}, {"member": "27.8°, Σ13 (431)[-111] symmetric tilt boundary", "note": "r²SCAN gives bulk iron a moment of 2.65 μB, where our other three methods give 2.0 to 2.2, so it's the outlier in magnetism, though it's the main method here.", "r²SCAN": 0.18}, {"member": "38.2°, Σ7 (321)[-111] symmetric tilt boundary", "note": "r²SCAN gives bulk iron a moment of 2.65 μB, where our other three methods give 2.0 to 2.2, so it's the outlier in magnetism, though it's the main method here.", "r²SCAN": 0.16}, {"member": "46.8°, Σ19 (532)[-111] symmetric tilt boundary", "note": "r²SCAN gives bulk iron a moment of 2.65 μB, where our other three methods give 2.0 to 2.2, so it's the outlier in magnetism, though it's the main method here. The grains are distorted even in their middles (an atom's neighbours lie up to 0.14 Å from their places), so the two boundaries interact. ", "r²SCAN": 0.13}, {"member": "60.0°, Σ3 (112)[1-10] symmetric tilt boundary", "note": "r²SCAN gives bulk iron a moment of 2.65 μB, where our other three methods give 2.0 to 2.2, so it's the outlier in magnetism, though it's the main method here.", "r²SCAN": 0.1}]}]}